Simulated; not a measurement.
{"formula": "MnTi5S10", "space_group": "P-3m1", "property": "magnetic ground state among collinear orders", "method": {"name": "r²SCAN+rVV10", "program": "dft", "known_error": "On metals of V to Ni other than oxides and halides in our tests, it told rightly whether a magnet has a net moment or is an antiferromagnet in 82 of 96, made strong magnets' net moments 14% too large on average, and gave moments to 13 of 22 that have no magnetic order. Its competing phases and elements may have used any of our builds. Put on one zero, their energies agreed within 0.13 meV per atom in nine of ten, but about one magnetic run in fifty ended in another state."}, "notes": ["The moments are spins alone, and a site's is that within a sphere whose radius is about 0.4 of its atom's shortest bond.", "A label such as Ti2 counts that element's sites, in the structure's order.", "Moments that are too large can reverse the polarisation's sign, as they do in iron.", "In our tests, without rVV10, r²SCAN made most magnetic metals' net moments too large, a few by over half. A weak moment can be several times too large, and even a large one may not be real.", "Without a U, r²SCAN+rVV10 can turn an insulating sulfide or selenide with moments into a metal, as r²SCAN did GaV₄S₈ in our tests, though most such metals had no gap in HSE06 either."], "caution": "Some of these results are doubtful; see the notes after them.", "values": {"magnetic_order": "ferrimagnetic", "kind_of_order_is_decided_in_this_method": false, "net_moment_μB_per_formula_unit": 3.1, "magnetisation_T": 0.12, "site_moments_μB": {"Mn": 3.98, "Ti2": -0.48, "S1": 0.07}, "spin_polarisation_at_fermi_level_percent": -57, "list_of_orders": [{"order": "spins opposed in none of the Mn–Mn pairs at 3.44 Å, none at 5.96 Å and all at 28.87 Å", "energy_meV_per_magnetic_atom": 0.0}, {"order": "parallel spins on Mn with Ti2 opposed", "energy_meV_per_magnetic_atom": 0}, {"order": "spins opposed in 1/3 of the Mn–Mn pairs at 3.44 Å, 2/3 at 5.96 Å and half at 28.87 Å", "energy_meV_per_magnetic_atom": 49}, {"order": "spins opposed in 2/3 of the Mn–Mn pairs at 3.44 Å, 2/3 at 5.96 Å and none at 28.87 Å", "energy_meV_per_magnetic_atom": 90}]}, "structure": {"cell": {"a": 3.44, "c": 28.86}, "sites": [["Mn", "1a", 0, 0, 0], ["Ti", "1b", 0, 0, 0.5], ["Ti", "2c", 0, 0, 0.1065], ["Ti", "2c", 0, 0, 0.3022], ["S", "2d", "1/3", "2/3", 0.0526], ["S", "2d", "1/3", "2/3", 0.2537], ["S", "2d", "1/3", "2/3", 0.4517], ["S", "2d", "1/3", "2/3", 0.6496], ["S", "2d", "1/3", "2/3", 0.8473]], "relaxed_in": "r²SCAN+rVV10", "starting_structure": "a calculated one from the Materials Project"}, "ground_state": {"method": "r²SCAN+rVV10", "program": "dft", "energy_above_hull_meV_per_atom": 59}, "notes_on_the_results": {"notes": ["By their coarse meshes of k-points, the list's energies can be several meV off.", "The polarisation is averaged over about 0.1 eV, and is negative since it favours the minority spin.", "The magnetic order is undecided, since the lowest states are too close to rank with confidence. One of them has opposed spins and no net moment, and the values are for another.", "This is the lowest state found from 11 collinear starts. The list's distances and energies, per Mn, are from rougher runs with fewer k-points, on the structure relaxed from parallel spins. With the two compared states relaxed and with the full k-points, the best other state lies within 0.1 meV per Mn of it. The list leaves out further states, from +90 up.", "It isn't a half-metal: the majority spin has a gap of 0.22 eV, but the Fermi level lies 0.08 eV above it."]}}